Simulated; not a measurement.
{"formula": "Nb4Rh", "space_group": "Fmmm", "property": "orbital make-up of the electronic states", "method": {"name": "r²SCAN, with Löwdin's projections of the states", "program": "our DFT code", "known_error": "In our tests on 61 crystals, our DFT code and VASP agreed within 0.05 eV on a centre and 1 point on a share nine times in ten, but another choice of orbitals often changes a share by 10 to 60% of itself, and typically moves a centre by 0.1 eV, or by 0.3 for an early metal's d and 0.7 for a metal's p."}, "notes": ["Our DFT code projects the states on free atoms' orbitals, made orthogonal by Löwdin's method, and our own script averages over energy, so counts and shares are approximate.", "A shell's centre is the mean energy of the middle 80% of its filled states, over all its element's atoms, and its marks are the means around their 10% and 90% points. Its count includes its share of the bonds, so a formally empty shell has one too.", "Energies are from the Fermi level, and states are counted down to −12 eV, or −17 for Nb 4d. A shell may have gaps between its marks, so its centre is a mean and needn't be a level. Weight in a distant band can pull a mark far out, and the centre too.", "Densities of states are of both spins, and are converged to about 5%, except beside narrow peaks and in dips. Those at the Fermi level are averaged over about 0.1 eV, so beside a steep edge they take in its tail.", "The rest of the states lies in shells that aren't named, such as most elements' outer s, or in no orbital, as between the atoms. Most metals' empty p shells aren't projected on, so their neighbours' counts and shares take in part of that weight."], "values": {"filled_shells": {"Nb 4d": {"electrons_per_atom": 4.2, "centre_eV": -1.84, "lower_mark_eV": -3.8, "upper_mark_eV": -0.4}, "Rh 4d": {"electrons_per_atom": 8.2, "centre_eV": -2.94, "lower_mark_eV": -4.5, "upper_mark_eV": -0.8}}, "states_at_the_fermi_level_per_eV_per_atom": 1.09, "mean_states_per_eV_per_atom_in_ranges_from_the_fermi_level": {"−1.5 to 0 eV": 1.34, "−0.3 to 0 eV": 1.27, "0 to 0.3 eV": 0.96, "0 to 1.5 eV": 0.68}, "shares_at_the_fermi_level_percent": {"Nb 4d": 72, "Rh 4d": 16, "the rest": 12}, "states_at_the_fermi_level_per_eV_per_atom_of_its_element": {"Nb 4d": 0.98, "Rh 4d": 0.87}}, "structure": {"cell": {"a": 3.398, "b": 4.489, "c": 22.453}, "sites": [["Nb", "8i", 0, 0, 0.197], ["Nb", "8i", 0, 0, 0.4081], ["Rh", "4a", 0, 0, 0]], "relaxed_in": "r²SCAN", "starting_structure": "a calculated one from the Materials Project"}, "ground_state": {"method": "r²SCAN", "program": "our DFT code", "energy_above_hull_meV_per_atom": 111, "magnetic_order": "none"}, "notes_on_the_results": {"notes": ["Within 1.5 eV of the Fermi level the density of states, per eV and atom and averaged over about 0.1 eV, is highest (1.57) at −1.25 eV. It stays above half of that from −2.93 to +0.42 eV, which reaches beyond those 1.5 eV. Within 1.5 eV of the Fermi level it is lowest (0.49) at +1.20 eV."]}, "run_times": {"this_property": ["Our DFT code, r²SCAN single point with density of states (5 atoms, 13×13×13 k-mesh, 24×24×24 k-mesh for the density of states): 35 s on 16 vCPUs (Intel Xeon)."]}}